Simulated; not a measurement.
{"formula": "Ag2GeO3", "space_group": "Cmc2_1", "property": "refractive index and optical absorption", "method": {"name": "r²SCAN by independent particles, moved to HSE06's gap, without excitons, local fields, phonons or spin–orbit coupling", "program": "dft", "known_error": "In our tests on 54 crystals with direct gaps over 1.2 eV, it missed the refractive index measured below the gap by 3% on average, while Abbe numbers were about a quarter too high, and absorption near the edge was often only half the measured."}, "notes": ["The onsets share the error of HSE06's gap. In our tests on 80 compounds of Cu or Ag, HSE06 missed the measured gap by 0.35 eV on average, and was usually too narrow.", "The remaining notes are on the crystal's structure and ground state.", "r²SCAN puts Cu's and Ag's filled d levels too high, so such a compound's gap is typically 0.8 to 1.5 eV too narrow, and can close."], "caution": "Some of these results are doubtful; see the notes after them.", "values": {"refractive_index_at_long_wavelengths": 2.14, "electronic_permittivity": 4.6, "refractive_index_at_589_nm": 2.32, "refractive_index_at_589_nm_by_polarisation": {"along a": 2.42, "along b": 2.3, "along c": 2.26}, "birefringence_at_long_wavelengths": 0.069, "birefringence_at_589_nm": 0.158, "abbe_number": null, "onset_of_direct_absorption_at_1_per_μm_eV": 1.77, "onset_above_band_gap_eV": 0.52, "onset_of_direct_absorption_at_10_per_μm_eV": 3.09, "direct_absorption_at_589_nm_per_μm": 5.6, "efficiency_of_an_ideal_solar_cell_0.5_μm_thick_by_direct_absorption_percent": 18.9}, "structure": {"cell": {"a": 9.841, "b": 6.78, "c": 5.134}, "sites": [["Ag", "8b", 0.1498, 0.093, 0], ["Ge", "4a", 0, 0.3605, 0.502], ["O", "4a", 0, 0.4026, 0.1563], ["O", "8b", 0.1485, 0.2372, 0.5809]], "relaxed_in": "r²SCAN", "starting_structure": "a calculated one from the Open Quantum Materials Database"}, "ground_state": {"method": "r²SCAN", "program": "dft", "energy_above_hull_meV_per_atom": 41, "magnetic_order": "none"}, "notes_on_the_results": {"notes": ["Every transition is moved up by 1.03 eV, which makes the least direct gap 1.57 eV, as in HSE06. The band gap in HSE06 is 1.25 eV, and without phonons nothing is absorbed between the two.", "The transition across r²SCAN's least direct gap, at Γ, is forbidden or nearly so: its Kane energy 2|p|²/m is under 0.01 eV. The first transition at that point whose mean Kane energy is 1 eV or more lies 2.93 eV higher.", "Some polarisation reaches 1 per μm at 1.67 eV, and at 1.90 eV all of them do, a spread of 0.23 eV. By axis, it is first reached at 1.90 eV along a, 1.67 eV along b and 1.88 eV along c.", "Light of 589 nm lies above the direct gap, so the index there is the real part of a complex one, which we haven't tested and which can change fast with the wavelength. The mean index doesn't rise from 656 nm to 486, where it is 2.41 and 2.22, so it has no Abbe number.", "Sunlight (AM1.5G) offers 37.3 mA/cm² above the band gap of 1.25 eV, of which a film 500 nm thick on a mirror, with no reflection at its front, absorbs 21.7 by direct transitions. With only the radiative loss of a perfect absorber with that gap, a film's efficiency would be 18.9%. With so indirect a gap a real film also absorbs with a phonon's help, as silicon does, and could be far more efficient. That is as uncertain as the absorption near the edge.", "The shift exceeds the gap that it corrects, so the strength of the absorption near the edge is uncertain.", "Spin–orbit coupling, which is left out, narrows the band gap by 0.07 eV, and may move the onsets by as much.", "The remaining notes are on the crystal's structure and ground state.", "Another structure of this formula, one from the Materials Project in space group P2_12_12_1, lies 26 meV per atom below the crystal."]}, "run_times": {"this_property": ["HSE06 single point with band energies (12 atoms, 90 k-points, bands at 4 k-points): 37 s on 16 vCPUs (AMD EPYC).", "r²SCAN single point with independent-particle optics, 2 runs (12 atoms, 192 k-points): 25 s (1 k-point for the optics, 17 empty bands) and 7.6 min (37 empty bands) on 4 vCPUs (AMD EPYC).", "Together these used 42 vCPU-minutes."]}}